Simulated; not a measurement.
{"formula": "MnCu14Si", "space_group": "Amm2", "property": "relaxed structure and formation energy", "method": {"name": "r²SCAN", "program": "dft", "known_error": "On magnetic metals in our tests, it missed measured formation enthalpies by 0.08 eV per atom and volumes by 2% on average. Its competing phases and elements may have used any of our builds. Put on one zero, their energies agreed within 0.13 meV per atom in nine of ten, but about one magnetic run in fifty ended in another state."}, "notes": ["A learned potential took the relaxation's first steps, and DFT finished it. No distortion of lower symmetry was looked for, except any that an order of spins or orbitals brings, so the crystal may be unstable against one.", "The hull is built from a list of measured and predicted phases of these elements, in the same method. Most of those were relaxed by a learned potential and then loosely by DFT, which in a few left the potential's cell as it was.", "In our tests the cohesive energies of 22 transition metals missed by 0.4 eV per atom on average, and a compound carries its elements' errors in proportion.", "The states at the Fermi level are averaged over about 0.1 eV.", "A label such as Cu1 counts that element's sites, in the structure's order.", "The formation energy is relative to antiferromagnetic δ-Mn (lower in r²SCAN than its usual form), fcc Cu and diamond Si.", "Our list of phases has no other structure of this formula, so none was compared.", "r²SCAN can give a metal moments that are too large, or that the real one lacks, and can choose the wrong order."], "values": {"formation_energy_eV_per_atom": -0.016, "energy_above_hull_meV_per_atom": 32, "cohesive_energy_eV_per_atom": 3.92, "band_gap_eV": 0.0, "states_at_fermi_level_per_eV_per_atom": 0.32, "unenhanced_sommerfeld_coefficient_mJ_per_K2_per_mol_of_atoms": 0.74, "density_g_per_cm3": 8.65, "volume_Å3_per_atom": 11.67, "magnetic_order": "antiferromagnetic", "kind_of_order_is_decided_in_this_method": true, "net_moment_μB_per_formula_unit": 0.0, "dimensions_of_bonding": 3, "is_polar": true, "nearest_neighbours_Å": {"Cu–Cu": 2.5, "Cu–Si": 2.51, "Mn–Si": 2.53}, "neighbours": {"Mn": "2 Si at 2.53 Å and 10 Cu (2 at 2.54, 4 at 2.57 and 4 at 2.58 Å) [anticuboctahedron]", "Cu1, Cu2 and Cu6": "12 Cu at 2.50 to 2.57 Å [anticuboctahedron]", "Cu3": "1 Si at 2.51 Å and 11 Cu at 2.53 to 2.57 Å [cuboctahedron]", "Cu4": "11 Cu at 2.50 to 2.59 Å and 1 Mn at 2.57 Å [cuboctahedron]", "Cu5": "8 Cu at 2.52 to 2.59 Å, 2 Si at 2.52 and 2.59 Å and 2 Mn at 2.54 and 2.57 Å [anticuboctahedron]", "Cu7": "10 Cu at 2.53 to 2.57 Å, 1 Si at 2.56 Å and 1 Mn at 2.58 Å [cuboctahedron]", "Si": "10 Cu at 2.51 to 2.59 Å and 2 Mn at 2.53 Å [anticuboctahedron]"}, "lowest_mixture_of_other_formulas": [{"formula": "Cu", "share_of_atoms": 0.775}, {"formula": "Cu4Si", "space_group": "P2_13", "share_of_atoms": 0.125, "formation_energy_eV_per_atom": -0.081, "structure_is_from": "our own calculations"}, {"formula": "Mn5Si3", "space_group": "P6_3/mcm", "share_of_atoms": 0.1, "formation_energy_eV_per_atom": -0.378, "structure_is_from": "the Materials Project"}], "energy_above_that_mixture_meV_per_atom": 32}, "structure": {"cell": {"a": 8.308, "b": 5.065, "c": 8.872}, "sites": [["Mn", "2a", 0, 0, 0], ["Cu", "2b", 0.5, 0, 0.1754], ["Cu", "2b", 0.5, 0, 0.6727], ["Cu", "4c", 0.2459, 0, 0.3403], ["Cu", "4c", 0.2567, 0, 0.8379], ["Cu", "4d", 0, 0.2487, 0.7512], ["Cu", "4e", 0.5, 0.2478, 0.4242], ["Cu", "8f", 0.2524, 0.2503, 0.0895], ["Si", "2a", 0, 0, 0.5048]], "relaxed_in": "r²SCAN", "before_relaxation": {"source": "a calculated one from the Alexandria database", "space_group": "Amm2", "cell": {"a": 8.369, "b": 5.106, "c": 9.019}, "sites": [["Mn", "2a", 0, 0, 0], ["Cu", "2b", 0.5, 0, 0.1783], ["Cu", "2b", 0.5, 0, 0.6753], ["Cu", "4c", 0.2454, 0, 0.3423], ["Cu", "4c", 0.255, 0, 0.8398], ["Cu", "4d", 0, 0.2481, 0.7518], ["Cu", "4e", 0.5, 0.2479, 0.4266], ["Cu", "8f", 0.2513, 0.2494, 0.0907], ["Si", "2a", 0, 0, 0.5061]]}}, "run_times": {"relaxation_and_ground_state": ["The learned potential PET-OMat, first guess at the structure, which DFT may not use (16 atoms): 8 s on 4 vCPUs (AMD EPYC).", "r²SCAN single point (16 atoms, 48 k-points, spin-polarised): 52 s on 4 vCPUs (Intel Xeon).", "r²SCAN single point, 8 runs (spin-polarised): from 32 s (16 atoms, 256 k-points, light settings) to 2.7 min (32 atoms, 432 k-points) on 16 vCPUs (Intel Xeon), summing to 13 min.", "r²SCAN relaxation, 4 runs (spin-polarised): from 96 s (16 atoms, 240 k-points, 5 steps) to 4.9 min (32 atoms, 432 k-points, 4 steps) on 16 vCPUs (Intel Xeon), summing to 12 min.", "r²SCAN single point with band energies (32 atoms, 432 k-points, bands at 136 k-points, spin-polarised): 8.7 min on 16 vCPUs (Intel Xeon).", "Together these used 9.1 vCPU-hours."]}}